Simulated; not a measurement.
{"formula": "SrZrSi3O9", "space_group": "P-6c2", "property": "Seebeck coefficient against doping and temperature", "of": {"carriers": "electrons"}, "method": {"name": "Boltzmann equation at a constant relaxation time, on r²SCAN's bands with spin–orbit coupling", "program": "The DFT code and BoltzTraP2 26.3.1", "known_error": "In our only tests with gaps over 1 eV in r²SCAN, on three oxides and TiCoSb, whose gaps reach 2.2 eV, it fell short of all 14 measured coefficients, typically by a third. Our checks add no k-points between the lines that a note describes, so a value can occasionally be off by several times what they show, above all where many bands cross near an edge, as in a supercell."}, "notes": ["Each mass is that of one parabolic band with as many electrons and the same conductivity or Seebeck coefficient.", "The values without an axis are for grains of all orientations side by side.", "While one sign of carrier conducts, the coefficient depends on how the relaxation time changes with energy, and not on its length. The second set of values has scattering in proportion to the density of states, which in doped crystals missed measurements by more, nearly always falling short, and sometimes had the wrong sign.", "Doping only moves the Fermi level in the static crystal's bands, which is crude at 10²¹ per cm³. Phonon drag and polarons are left out, and whether the crystal can be so doped or so heated isn't calculated.", "The remaining notes are on the crystal's structure and ground state.", "The gap in r²SCAN is typically 20 to 30% too narrow, by our tests."], "structure": {"cell": {"a": 6.632, "c": 10.071}, "sites": [["Sr", "2a", 0, 0, 0], ["Zr", "2c", "1/3", "2/3", 0], ["Si", "6k", 0.4323, 0.0531, 0.25], ["O", "6k", 0.4202, 0.2929, 0.25], ["O", "12l", 0.0866, 0.3917, 0.1162]], "relaxed_in": "r²SCAN", "starting_structure": "a guess, made by putting other elements into a known structure and scaling its cell"}, "values": {"net_doping_per_cm3": [1e+18, 1e+19, 1e+20, 1e+21], "seebeck_coefficient_microvolt_per_K": {"300 K": [-467, -273, -115, -92], "600 K": [-630, -434, -255, -143], "900 K": [-737, -539, -347, -183]}, "seebeck_coefficient_with_scattering_by_density_of_states_microvolt_per_K": {"300 K": [-404, -210, -43, 59], "600 K": [-522, -324, -136, 12], "900 K": [-612, -414, -219, -46]}, "seebeck_coefficient_by_axis_microvolt_per_K": {"a": {"300 K": [-458, -264, -96, -8], "600 K": [-578, -381, -195, -59], "900 K": [-669, -471, -278, -112]}, "c": {"300 K": [-483, -291, -146, -132], "600 K": [-690, -494, -315, -181], "900 K": [-783, -585, -390, -211]}}, "conductivity_over_relaxation_time_1e18_per_ohm_m_s": {"300 K": [0.029, 0.28, 2.2, 8.9], "600 K": [0.014, 0.14, 1.3, 7.5], "900 K": [0.008, 0.08, 0.76, 5.8]}, "conductivity_over_relaxation_time_by_axis_1e18_per_ohm_m_s": {"a": {"300 K": [0.029, 0.28, 2.1, 4.3], "600 K": [0.012, 0.11, 0.95, 3.5], "900 K": [0.0048, 0.048, 0.44, 2.5]}, "c": {"300 K": [0.029, 0.28, 2.5, 18], "600 K": [0.02, 0.2, 1.9, 16], "900 K": [0.014, 0.14, 1.4, 12]}}, "fermi_level_above_the_conduction_band_bottom_eV": {"300 K": [-0.08, -0.01, 0.07, 0.19], "600 K": [-0.24, -0.12, 0.0, 0.15], "900 K": [-0.46, -0.28, -0.1, 0.09]}, "conductivity_mass_in_electron_masses": {"300 K": [0.99, 1.0, 1.3, 3.2], "600 K": [1.9, 2.0, 2.2, 3.7], "900 K": [3.5, 3.5, 3.7, 4.8]}, "seebeck_mass_in_electron_masses": {"300 K": [0.81, 0.82, 0.92, 3.3], "600 K": [1.4, 1.5, 1.6, 2.9], "900 K": [2.2, 2.2, 2.3, 2.7]}, "highest_power_factor_over_relaxation_time_1e10_W_per_m_K2_s": {"300 K": 7.6, "600 K": 15, "900 K": 19}, "doping_at_that_power_factor_per_cm3": {"300 K": 1e+21, "600 K": 1e+21, "900 K": 1e+21}, "seebeck_coefficient_at_that_power_factor_microvolt_per_K": {"300 K": -92, "600 K": -143, "900 K": -183}, "with_a_coefficient_of_at_least_100_microvolt_per_K": {"highest_power_factor_over_relaxation_time_1e10_W_per_m_K2_s": {"300 K": 2.9}, "doping_at_that_power_factor_per_cm3": {"300 K": 6e+19}, "seebeck_coefficient_at_that_power_factor_microvolt_per_K": {"300 K": -144}}, "gap_of_these_bands_eV": 5.36}, "ground_state": {"method": "r²SCAN", "program": "dft", "energy_above_hull_meV_per_atom": 10, "magnetic_order": "none"}, "notes_on_the_results": {"notes": ["The bands have a gap of 5.36 eV, against a gap of 5.36 eV without spin–orbit coupling.", "Within 0.3 eV of their bottom, the conduction bands have minima at Γ (one valley) and at M (one valley, in one spin–orbit branch, 0.25 eV higher). Valleys with a barrier of under 15 meV between them count as one. Where the coupling parts the spins, a valley that is named for a point may lie beside it. Where two bands cross, the interpolation can make the crossing look like a valley.", "The sums count the calculated bands' states within 1.2 eV of the band edges, with BoltzTraP2's limit on the Fermi function's argument (fd._FD_XMAX) set to 60. For the second set, our script finds the mean squared velocity at each energy in bins of 0.005 meV, on up to eight randomly shifted k-meshes.", "BoltzTraP2 interpolated the bands from 162 k-points that symmetry leaves distinct, and misses further points near the edges by about 1 meV. The crystal's lattice planes lie up to 10.1 Å apart, so each k-point near a band edge was put on a line of 16 across the zone, at right angles to those planes. As a check, the sums were repeated with lines of half as many, and with a Fourier series that is smoother from one line to the next, each time with other random shifts. That changes the given tables of Seebeck coefficients and conductivities by 4% or less, with a coefficient's size taken as at least 86 μV/K and at most 500.", "The highest power factor is sought among the dopings of 10¹⁷ to 10²¹ per cm³ that give the coefficient the carriers' own sign, and leave the Fermi level within 0.5 eV of the gap. At 300, 600 and 900 K it is still rising at one of those limits. At 300 K its coefficient is under 100 μV/K in size, so the carriers' own conduction of heat would leave a poor thermoelectric."]}, "run_times": {"this_property": ["r²SCAN+SOC single point with band energies, 2 runs (28 atoms, 48 k-points): 50 s (bands at 21 k-points) and 3.0 min (bands at 92 k-points) on 16 vCPUs (Intel Xeon).", "r²SCAN+SOC single point with band energies (28 atoms, 48 k-points, bands at 91 k-points): 3.5 min on 16 vCPUs (Intel Xeon).", "BoltzTraP2, band interpolation and Boltzmann transport, 3 runs (28 atoms, 44 bands): from 52 s (90 irreducible k-points) to 76 s (162 irreducible k-points) on 4 vCPUs (AMD EPYC), summing to 3.1 min.", "BoltzTraP2, band interpolation and search for valleys (28 atoms, 44 bands, 77 irreducible k-points): 3 s on 4 vCPUs (AMD EPYC).", "Together these used 2.2 vCPU-hours."]}}